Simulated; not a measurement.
{"reaction": "WCl3(OH)3 → WCl2(OH)3 + Cl", "what": "Loss of Cl from trichlorotrihydroxotungsten as a radical, in the gas", "ligands": {"OH": "hydroxo"}, "about": "Each species is calculated as one uncharged molecule in vacuum, in its lowest form found, whatever its form in a real solid, liquid or vapour. Molecules are chosen to fill series, and some have never been made.", "series": ["Loss of Cl from WCl3Z3 as a radical, in the gas", "Loss of Cl from WClₙ(OH)₆₋ₙ as a radical, in the gas"], "method": {"program": "Our DFT code, in Gaussian basis sets, with all electrons and scalar relativity (X2C).", "structures": "Shapes, conformers and spins were searched with the learned potential OrbMol-v2. The lowest few of each spin were then relaxed in PBE0-D3(BJ), which also gave the harmonic vibrations. That used x2c-TZVPPall on C and H, and the energies' basis on other atoms.", "energies": "Single points on those structures, each with a search for lower electronic states, in x2c-TZVPPall (quadruple zeta from K on) with added diffuse functions, and with no counterpoise correction. Open shells are unrestricted, and so is a singlet where that lowers it. Each species has the spin that is lowest in ωB97M-V, which is the main method. ωB97M(2) is a double hybrid. Its second-order term can fail badly for a partly filled d shell, above all in the first row.", "CCSD(T)": "On restricted Hartree–Fock orbitals, in x2c-TZVPPall, plus MP2's change on going to x2c-QZVPPall with added diffuse functions. Hf to Hg instead have cc-pwCVTZ-PP and cc-pwCVQZ-PP, with core potentials. The valence is correlated, with any shells just under it, and the rest is frozen. It isn't extrapolated to a complete basis.", "ωB97M-V in PySCF": "A repeat in a second code, PySCF, on the same structures, in def2-TZVPPD, which has core potentials beyond Kr and otherwise no relativity.", "thermal_terms": "An ideal gas at 1 bar, of rigid rotors with PBE0-D3(BJ)'s unscaled harmonic vibrations. The entropy of modes under about 100 cm⁻¹ is damped by Grimme's formula. Only one conformer counts, so entropies and free energies of floppy molecules are rough. All the methods share these terms, and the spin–orbit shift.", "charges_and_bond_orders": "Intrinsic charges and spin populations come from our DFT code's own form of intrinsic atomic orbitals, and bond orders are Wiberg–Mayer indices in similar orbitals.", "spin_orbit_coupling": "Its shift is that of self-consistent two-component PBE0, in a triple-zeta basis with spin–orbit core potentials on heavy atoms. A light degenerate radical has its first-order lowering instead, and a free F, Cl or Br atom has its hydride's shift plus that lowering (an atom's from our DFT code's built-in PBE atom)."}, "check_against_measurements": "On 30 measured transition metals' bond enthalpies (nearly all to F, Cl or methyl, and none of them to Zr or Hf), ωB97M-V is off by a mean of 18 kJ/mol (4.8%), and passes the marks that were set beforehand. Its changes between like molecules are 23% off, and 47 of the 49 clear ones have the right sign. The other methods' mean errors are PBE0-D3(BJ) 3.7%, r²SCAN-D4 6.2%, ωB97M(2) 5.3%, CCSD(T) 3.8% on 25. CCSD(T)'s leaves out 1 case with a free Cu atom or opposed spins, withheld by a rule made after this check showed that such values can be far off.", "check_of_the_search": "Of 139 random reactions that were searched again, with 2.5 times the effort and other random starts, 0 of 263 species and 2 of 32 saddles came out over 4 kJ/mol lower. The largest fall in a barrier was 41 kJ/mol (13%). The reaction enthalpies moved by a mean of 0.1 kJ/mol (0.04%). That leaves out 1 whose repeat hadn't ended.", "products_less_reactants": {"enthalpy_at_298_K_kJ_per_mol": {"ωB97M-V": 223.5, "PBE0-D3(BJ)": 243.5, "r²SCAN-D4": 271.0, "ωB97M(2)": 242.3, "CCSD(T)": 235.0, "ωB97M-V in PySCF": 226.5}, "agreement": "The 6 values agree on its sign. They span 47 kJ/mol, or 21% of ωB97M-V's.", "its_parts_kJ_per_mol": {"ωB97M-V electronic energy": 233.1, "spin–orbit shift": -7.7, "PBE0-D3(BJ) zero-point energy": -4.3, "heating to 298 K": 2.5}, "PBE0-D3(BJ)_entropy_at_298_K_J_per_mol_K": 144, "ωB97M-V_Gibbs_energy_at_1_bar_kJ_per_mol": {"298 K": 181, "500 K": 152, "700 K": 123}, "D3(BJ)_dispersion's_part_of_PBE0's_value_kJ_per_mol": 10.2}, "the_broken_bond_in_PBE0-D3(BJ)": {"ligand": "Cl", "distances_Å": {"W–Cl": 2.388}, "bond_order": 0.73, "relaxed_force_constant_N_per_m": 146, "ligand's_intrinsic_charge_e": -0.41, "ligand's_Bader_charge_e": -0.58, "electronic_energy_to_part_the_unrelaxed_fragments_kJ_per_mol": 329, "their_relaxation_afterwards_kJ_per_mol": {"the rest": -75, "the ligand": 0}}, "ceilings_on_the_rate": {"method": "A rough ceiling, as no path was searched: the equilibrium constant, times the rate at which the two products would rejoin if every collision of hard spheres 5 Å across did so, and at most kT/h. A barrier to rejoining, a change of spin or the need to line up makes the real rate lower, perhaps by powers of ten. It's the forward rate alone, in the high-pressure limit, so a small molecule at a reactor's pressure can be far slower, and a surface far faster. The rates aren't checked against measurements, and an error of 10 kJ/mol changes one 8-fold at 300 °C. The methods share their entropies, whose error can be tenfold too, and isn't in the spread.", "200 °C": {"log10_of_the_rate_per_s": {"ωB97M-V": -7.3, "PBE0-D3(BJ)": -9.5, "r²SCAN-D4": -12.6, "ωB97M(2)": -9.4, "CCSD(T)": -8.6}, "spread_across_methods_in_powers_of_ten": 5.2, "in_ωB97M-V": {"set_by": "the products' parting", "ΔH_kJ_per_mol": 223, "log10_of_the_prefactor_of_exp(−ΔH/RT)_per_s": 17.3}}, "300 °C": {"log10_of_the_rate_per_s": {"ωB97M-V": -3.1, "PBE0-D3(BJ)": -4.9, "r²SCAN-D4": -7.4, "ωB97M(2)": -4.8, "CCSD(T)": -4.1}, "spread_across_methods_in_powers_of_ten": 4.3, "in_ωB97M-V": {"set_by": "the products' parting", "ΔH_kJ_per_mol": 223, "log10_of_the_prefactor_of_exp(−ΔH/RT)_per_s": 17.3}}, "400 °C": {"log10_of_the_rate_per_s": {"ωB97M-V": -0.1, "PBE0-D3(BJ)": -1.6, "r²SCAN-D4": -3.8, "ωB97M(2)": -1.5, "CCSD(T)": -1.0}, "spread_across_methods_in_powers_of_ten": 3.7, "in_ωB97M-V": {"set_by": "the products' parting", "ΔH_kJ_per_mol": 223, "log10_of_the_prefactor_of_exp(−ΔH/RT)_per_s": 17.2}}}, "species": [{"species": "WCl3(OH)3", "name": "trichlorotrihydroxotungsten", "formula": "H3Cl3O3W", "spin": "singlet", "starts_relaxed": {"by the learned potential": 40, "by DFT, until clearly higher": 3}, "in_PBE0-D3(BJ)": {"bonds_to_the_centre": [{"ligand": "Cl", "count": 1, "distances_Å": {"W–Cl": 2.354}, "bond_order": 0.74, "relaxed_force_constant_N_per_m": 154, "ligand's_intrinsic_charge_e": -0.39}, {"ligand": "Cl", "count": 1, "distances_Å": {"W–Cl": 2.289}, "bond_order": 0.88, "relaxed_force_constant_N_per_m": 216, "ligand's_intrinsic_charge_e": -0.28}, {"ligand": "Cl", "count": 1, "distances_Å": {"W–Cl": 2.388}, "bond_order": 0.73, "relaxed_force_constant_N_per_m": 146, "ligand's_intrinsic_charge_e": -0.41}, {"ligand": "OH", "count": 3, "distances_Å": {"W–O": 1.852}, "bond_order": 1.06, "relaxed_force_constant_N_per_m": 431, "ligand's_intrinsic_charge_e": -0.23}], "angles_degrees": {"Cl–W–Cl": [88, 99, 173], "Cl–W–O": [81, 83, 89, 90, 91, 172], "O–W–O": [99, 162]}, "centre's_charge_e": {"intrinsic": 1.79, "Bader": 2.99}, "dipole_moment_D": 0.43, "highest_filled_level_eV": -8.64, "orbital_gap_eV": 4.29, "zero_point_energy_kJ_per_mol": 119.1, "entropy_at_298_K_J_per_mol_K": 428, "strongest_harmonic_infrared_bands_[cm⁻¹,km/mol]": [[457, 224], [625, 320], [643, 546], [3869, 237], [3882, 371]], "atoms_Å": "W 0.000 0.000 0.000; Cl 0.078 1.265 -1.984; Cl -0.005 -1.459 1.764; Cl -0.585 1.999 1.167; O -1.844 -0.118 -0.122; H -2.471 0.513 0.241; O 0.460 -1.398 -1.130; H 0.599 -1.309 -2.077; O 1.699 0.576 0.461; H 1.902 1.370 0.961"}}, {"species": "WCl2(OH)3", "name": "dichlorotrihydroxotungsten", "formula": "H3Cl2O3W", "spin": "doublet", "⟨S²⟩_in_ωB97M-V": 0.753, "starts_relaxed": {"by the learned potential": 32, "by DFT, until clearly higher": 4}, "in_PBE0-D3(BJ)": {"bonds_to_the_centre": [{"ligand": "Cl", "count": 1, "distances_Å": {"W–Cl": 2.389}, "bond_order": 0.63, "relaxed_force_constant_N_per_m": 152, "ligand's_intrinsic_charge_e": -0.49}, {"ligand": "Cl", "count": 1, "distances_Å": {"W–Cl": 2.281}, "bond_order": 0.9, "relaxed_force_constant_N_per_m": 251, "ligand's_intrinsic_charge_e": -0.32}, {"ligand": "OH", "count": 2, "distances_Å": {"W–O": 1.854}, "bond_order": 1.03, "relaxed_force_constant_N_per_m": 406, "ligand's_intrinsic_charge_e": -0.29}, {"ligand": "OH", "count": 1, "distances_Å": {"W–O": 1.872}, "bond_order": 1.02, "relaxed_force_constant_N_per_m": 445, "ligand's_intrinsic_charge_e": -0.32}], "angles_degrees": {"Cl–W–Cl": [180], "Cl–W–O": [87, 93], "O–W–O": [114, 131]}, "centre's_charge_e": {"intrinsic": 1.71, "Bader": 2.68}, "centre's_intrinsic_spin_population": 0.88, "dipole_moment_D": 2.39, "highest_filled_level_eV": -6.46, "orbital_gap_eV": 2.79, "zero_point_energy_kJ_per_mol": 114.7, "entropy_at_298_K_J_per_mol_K": 407, "strongest_harmonic_infrared_bands_[cm⁻¹,km/mol]": [[425, 204], [604, 586], [686, 134], [898, 150], [3869, 321]], "atoms_Å": "W 0.000 0.000 0.000; Cl 0.849 -1.025 -1.984; Cl -0.814 0.977 1.893; O 0.583 1.609 -0.713; H 1.183 1.640 -1.463; O 0.903 -1.320 0.937; H 1.564 -1.876 0.517; O -1.701 -0.517 -0.587; H -1.702 -0.990 -1.428"}}, {"species": "Cl", "name": "chlorine atom", "formula": "Cl", "smiles": "[Cl]", "spin": "doublet", "⟨S²⟩_in_ωB97M-V": 0.752}], "run_times": ["search over shapes, conformers and spins, with the learned potential OrbMol-v2, 2 runs (9 to 10 atoms): 62 to 111 s each on 4 vCPUs (AMD EPYC).", "PBE0-D3(BJ) relaxations and vibrations, in our DFT code, 2 runs (9 to 10 atoms): 533 to 1,200 s each on 8 vCPUs (AMD EPYC).", "single points in four functionals, with PBE0's charges and bond orders, in our DFT code, 2 runs (9 to 10 atoms): 141 to 192 s each on 8 vCPUs (AMD EPYC).", "PBE0-D3(BJ) relaxations and vibrations, in our DFT code (1 atoms): 5 s on 4 vCPUs (Intel Xeon).", "single points in four functionals, with PBE0's charges and bond orders, in our DFT code (1 atoms): 7 s on 4 vCPUs (Intel Xeon).", "PBE0 single points without and with spin–orbit coupling, in our DFT code, 3 runs (2 to 10 atoms): 3 to 78 s each on 4 vCPUs (AMD EPYC).", "CCSD(T) in a triple-zeta basis, and MP2 in a quadruple-zeta one, in our DFT code, 2 runs (9 to 10 atoms): 245 to 961 s each on 16 vCPUs (AMD EPYC).", "CCSD(T) in a triple-zeta basis, and MP2 in a quadruple-zeta one, in our DFT code (1 atoms): 4 s on 4 vCPUs (AMD EPYC).", "PBE0-D3(BJ) single points of the two unrelaxed fragments, in our DFT code (9 atoms): 22 s on 4 vCPUs (AMD EPYC)."]}